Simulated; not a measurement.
{"formula": "ZnSbF7", "space_group": "Imma", "property": "band gap", "method": {"name": "HSE06, without phonons or spin–orbit coupling, but for the values that name the coupling", "program": "dft", "known_error": "In our tests on ten ionic halides to which it gave 4 to 6 eV, HSE06 was 1.1 to 2.6 eV narrower than the measured band gap."}, "notes": ["The change that spin–orbit coupling makes to the gap is from HSE06 made self-consistent with it."], "structure": {"cell": {"a": 7.205, "b": 11.251, "c": 7.011}, "sites": [["Zn", "4c", 0.25, 0.25, 0.25], ["Sb", "4a", 0, 0, 0], ["F", "4e", 0, 0.25, 0.3286], ["F", "8h", 0, 0.0364, 0.7412], ["F", "16j", 0.1875, 0.118, 0.0432]], "relaxed_in": "r²SCAN", "starting_structure": "a guess, made by putting other elements into another crystal's structure, and relaxing or resizing it with learned potentials"}, "values": {"band_gap_eV": 5.72, "gap_type": "direct", "valence_top_at": "Γ", "conduction_bottom_at": "Γ", "least_direct_gap_eV": 5.72, "band_gap_with_spin_orbit_eV": 5.72, "least_direct_gap_with_spin_orbit_eV": 5.72}, "ground_state": {"method": "r²SCAN", "program": "dft", "energy_above_hull_meV_per_atom": 3, "band_gap_eV": 4.05, "band_gap_with_spin_orbit_eV": 4.05, "magnetic_order": "none"}, "run_times": {"this_property": ["HSE06 single point with band energies (18 atoms, 3×3×3 k-mesh, bands at 2 k-points): 22 s on 16 vCPUs (AMD EPYC).", "HSE06 single point (18 atoms, 16 k-points): 11 s on 16 vCPUs (AMD EPYC).", "HSE06+SOC single point (18 atoms, 16 k-points): 50 s on 16 vCPUs (AMD EPYC).", "Together these used 22 vCPU-minutes."]}}